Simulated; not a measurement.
{"formula": "Ba3Pa2O5N2", "space_group": "I4/mmm", "property": "relaxed structure and formation energy", "method": {"name": "r²SCAN", "program": "dft", "known_error": "On compounds of Pa to Cm in our tests, with or without rVV10, it missed over 50 measured formation enthalpies by 0.07 to 0.08 eV per atom and 147 volumes by 2.2% on average. Its competing phases and elements may have used any of our builds. Put on one zero, their energies agreed within 0.13 meV per atom in nine of ten, but about one magnetic run in fifty ended in another state."}, "notes": ["A learned potential took the relaxation's first steps, and DFT finished it. No distortion of lower symmetry was looked for, except any that an order of spins or orbitals brings, so the crystal may be unstable against one.", "The values with spin–orbit coupling rest on a further run, with no atom moved. All the others leave it out. With Pa to Cm we haven't tested the coupling's effect on the formation energy against measurement, and it can differ much between functionals and between programs.", "The hull is built from a list of measured and predicted phases of these elements, in the same method. Most of those were relaxed by a learned potential and then loosely by DFT, which in a few left the potential's cell as it was.", "In our tests the cohesive energies of Th to Cm missed by up to 1 eV per atom.", "A label such as Ba1 counts that element's sites, in the structure's order.", "The formation energy is relative to bcc Ba, tetragonal Pa, O₂ molecules and N₂ molecules.", "Our list of phases has no other structure of this formula, so none was compared.", "Few compounds of Pa have been made, so a missing competing phase is likelier than usual.", "Protactinium has no stable isotope, so this crystal is radioactive.", "Where empty 5f levels set the gap, that in r²SCAN can be far narrower than a hybrid functional's, and we haven't tested it against measurement.", "With spin–orbit coupling a gap in r²SCAN is usually too narrow, so it needn't be nearer the real one than the gap without."], "structure": {"cell": {"a": 4.458, "c": 22.428}, "sites": [["Ba", "2a", 0, 0, 0], ["Ba", "4e", 0, 0, 0.1909], ["Pa", "4e", 0, 0, 0.4006], ["O", "2b", 0, 0, 0.5], ["O", "8g", 0, 0.5, 0.0905], ["N", "4e", 0, 0, 0.3087]], "relaxed_in": "r²SCAN", "before_relaxation": {"source": "a calculated one from the Alexandria database", "space_group": "I4/mmm", "cell": {"a": 4.481, "c": 22.681}, "sites": [["Ba", "2a", 0, 0, 0], ["Ba", "4e", 0, 0, 0.1912], ["Pa", "4e", 0, 0, 0.401], ["O", "2b", 0, 0, 0.5], ["O", "8g", 0, 0.5, 0.0908], ["N", "4e", 0, 0, 0.3095]]}}, "values": {"formation_energy_eV_per_atom": -2.889, "energy_above_hull_meV_per_atom": 56, "cohesive_energy_eV_per_atom": 6.44, "band_gap_eV": 2.44, "gap_is_direct": true, "least_direct_gap_eV": 2.44, "density_g_per_cm3": 7.32, "volume_Å3_per_atom": 18.57, "magnetic_order": "none", "formation_energy_with_spin_orbit_eV_per_atom": -2.902, "band_gap_with_spin_orbit_eV": 2.17, "least_direct_gap_with_spin_orbit_eV": 2.17, "dimensions_of_bonding": 3, "is_polar": false, "nearest_neighbours_Å": {"Pa–N": 2.06, "Pa–O": 2.23, "Ba–N": 2.64, "Ba–O": 3.01}, "neighbours": {"Ba1": "12 O (8 at 3.01 and 4 at 3.15 Å) [BaO₁₂ cuboctahedron]", "Ba2": "5 N (1 at 2.64 and 4 at 3.15 Å) and 4 O at 3.17 Å", "Pa": "1 N at 2.06 Å and 5 O (1 at 2.23 and 4 at 2.24 Å) [PaNO₅ octahedron, angles 85 to 95°]", "O1": "2 Pa at 2.23 Å (180° apart) and 4 Ba at 3.15 Å", "O2": "2 Pa at 2.24 Å (170° apart) and 4 Ba (2 at 3.01 and 2 at 3.17 Å)", "N": "1 Pa at 2.06 Å and 5 Ba (1 at 2.64 and 4 at 3.15 Å)"}, "shortest_distances_of_other_pairs_Å": {"Ba–Pa": 3.76}, "lowest_mixture_of_other_formulas": [{"formula": "Ba2PaO3N", "space_group": "Immm", "share_of_atoms": 0.583, "formation_energy_eV_per_atom": -2.922, "structure_is_from": "Alexandria"}, {"formula": "BaPaO2N", "space_group": "P4/mbm", "share_of_atoms": 0.417, "formation_energy_eV_per_atom": -2.978, "structure_is_from": "our own calculations"}], "energy_above_that_mixture_meV_per_atom": 56}, "notes_on_the_results": {"notes": ["Through its 12 O, Ba1 shares faces with 6 Ba and 8 Pa, and corners with 12 Ba. Through its 4 O and 5 N, Ba2 shares faces with 5 Ba and 4 Pa, edges with 4 Ba, and corners with 8 Ba and 1 Pa. Through its 5 O and 1 N, Pa shares faces with 8 Ba, and corners with 1 Ba and 5 Pa (Pa–O–Pa 170 to 180°).", "No moments survive from a start with parallel spins.", "The band gap is direct, at the zone-boundary point k = (0, 0, 1). The conduction bands are as low at Γ, to within 0.01 eV. Here k is in the reciprocal axes of the conventional cell."]}, "run_times": {"relaxation_and_ground_state": ["The learned potential PET-MAD, first guess at the structure, which DFT may not use (12 atoms): 11 s on 4 vCPUs (Intel Xeon).", "r²SCAN single point, 3 runs (12 atoms): from 8 s (25 k-points) to 15 s (243 k-points) on 4 vCPUs (Intel Xeon), summing to 37 s.", "r²SCAN relaxation (12 atoms, 49 k-points, 6 steps): 14 s on 4 vCPUs (Intel Xeon).", "r²SCAN single point with band energies, 2 runs (12 atoms, 49 k-points): 13 s (bands at 13 k-points) and 18 s (bands at 50 k-points) on 4 vCPUs (Intel Xeon).", "r²SCAN+SOC single point with band energies (12 atoms, 25 k-points, bands at 8 k-points): 31 s on 4 vCPUs (Intel Xeon).", "r²SCAN+SOC single point with band energies (12 atoms, 25 k-points, with a search for the band edges over many further k-points): 14 s on 16 vCPUs (AMD EPYC).", "Together these used 12 vCPU-minutes."]}}